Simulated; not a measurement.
{"formula": "KCuScS3", "space_group": "P2_1/m", "property": "optical response and colour of a metal", "method": {"name": "r²SCAN", "program": "dft", "known_error": "In our tests on 21 metals, its reflectance near 633 nm missed the measured one by 4 percentage points in the median, but by 19 to 28 in copper, TiN and AuAl₂, and in an earlier test by 38 in VN."}, "notes": ["The spectrum is that of independent particles, without local fields or spin–orbit coupling. The free electrons' damping isn't calculated, but taken as 0.1 eV. The transitions between bands are smeared by 0.1 eV, and their lifetimes, which would smooth peaks and dips, are left out.", "A reflectance is a flat surface's at normal incidence, and the colour is that of its mirror reflection in daylight. They and ε are means over polarisations. The film is free-standing and has that mean ε, and the sunlight is AM1.5G. The sphere is far smaller than the wavelength, and a value for a range is a mean over photon energy. The dip is the lowest clear local minimum from 390 to 750 nm, and its place is only rough.", "The lowest plasmon is taken as the first energy at which ε₁ rises through zero with an ε₂ under 2, or under 5 if that zero is sharp. The strongest peak of energy loss can lie far higher. Over 8 eV ε₁ often grazes zero, so the plasmon can be many eV wide, and another zero could have counted. Its energy hasn't been tested against measurement."], "values": {"unscreened_plasma_energy_of_free_electrons_eV": 1.76, "least_unscreened_plasma_energy_over_polarisations_eV": 0.73, "polarisation_of_plasmon_and_onset": "in the direction in which the crystal conducts best", "lowest_plasmon_eV": 15.61, "interband_onset_eV": null, "reflectance_percent": {"450 nm": 20, "550 nm": 14, "633 nm": 16, "650 nm": 15}, "permittivity_at_633_nm": {"ε1": 4.2, "ε2": 2.0}, "dip_in_reflectance": {"wavelength_nm": 720, "reflectance_percent": 12}, "interband_ε2": {"0.5 eV": 9.8, "0.75 eV": 3.6, "1 eV": 1.4, "1.25 eV": 1.7, "1.5 eV": 1.9, "2 eV": 1.9, "3 eV": 3.4, "5 eV": 5.6}, "colour_CIELAB": {"L*": 45, "a*": 7, "b*": -10, "C*": 12}, "sunlight_absorbed_by_an_opaque_piece_percent": 79, "daylight_through_a_10_nm_film_percent": 82, "width_of_hyperbolic_range_eV": 0.27, "absorption_of_a_small_sphere_in_water_um2_per_um3": {"400 to 700 nm": 6.4, "700 to 1350 nm": 9.9}, "mean_interband_ε2_from_800_to_2500_nm": 2.9}, "structure": {"cell": {"a": 8.507, "b": 3.749, "c": 9.1, "beta": 110.28}, "sites": [["K", "2e", 0.2085, 0.25, 0.2372], ["Cu", "2e", 0.0834, 0.25, 0.6031], ["Sc", "2e", 0.6709, 0.25, 0.1395], ["S", "2e", 0.1212, 0.25, 0.8623], ["S", "2e", 0.5313, 0.25, 0.8427], ["S", "2e", 0.8005, 0.25, 0.4584]], "relaxed_in": "r²SCAN", "starting_structure": "a calculated one from the Alexandria database"}, "ground_state": {"method": "r²SCAN", "program": "dft", "energy_above_hull_meV_per_atom": 48, "magnetic_order": "none"}, "notes_on_the_results": {"notes": ["The free electrons' plasma energy is 1.76 eV (2.6 along b, 1.4 at 37° from c and 0.7 at 17° from a). The plasmon is given for light polarised in the direction in which the crystal conducts best. That polarisation's ε₁ first rises through zero at 1.19 eV, but with an ε₂ of 2.5 that is too damped to count as a plasmon. With such a loss a zero counts only if its width is under a fifth of its energy, and this one's width is 0.65 eV. The lowest zero that is sharp, or has little loss, is the plasmon at 15.61 eV.", "Up to 8 eV, the mean ε₂ of the transitions between bands has local peaks of 5.6 at 5.2 eV and 5.6 at 6.3 eV. For light polarised in the direction in which the crystal conducts best, the ε₂ of the transitions between bands is already over 1 at 0.3 eV, the lowest energy that is looked at, so no onset is given. A clear window, in which it stays under 1 just above the plasmon, is looked for only where the plasmon lies under 5 eV.", "At 633 nm, depending on the polarisation, the reflectance runs from 12 to 20%, a contrast of 8 points.", "Between 0.5 and 5 eV, a small sphere of it in water absorbs with its most prominent peak at 0.91 eV, where its cross-section for each volume is 25 μm² per μm³ and ε is −3.0 + 1.9i for the polarisation that absorbs most. The sphere's plasmon needs ε₁ near −3.5 and a small ε₂.", "From 0.77 eV to 1.04 eV the crystal is hyperbolic: ε₁ is negative for one polarisation and positive for another, and in both larger in size than ε₂. The loss matters least at 0.88 eV, where ε is −4.0 + 2.3i at 38° from c and 3.0 + 1.6i at 17° from a. Its lower end is set by the positive ε₁, and just beyond it ε is 2.6 + 2.6i at 21° from a. Its upper end is set by the negative ε₁, and just beyond it ε is −2.1 + 2.2i along b."]}, "run_times": {"this_property": ["r²SCAN single point with independent-particle optics (12 atoms, 240 k-points, 120-point k-mesh for the optics, 145 bands, k·p interpolation between the k-points): 64 s on 16 vCPUs (Intel Xeon)."]}}